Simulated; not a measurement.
{"formula": "Y2ZrO5", "space_group": "Pnma", "property": "Bader charges", "method": {"name": "r²SCAN, with Bader's analysis of the density", "program": "our DFT code", "known_error": "In our tests on over 100 crystals, our DFT code's and VASP's mean charges of an element differed by 0.01 e in the median, and by about 0.3 e at most, in perchlorates, where our DFT code's match a calculation with all the electrons."}, "notes": ["Sites are numbered by element in the order of the structure's list, and are given only where an element's atoms differ by 0.05 e or more.", "A Bader charge is not an oxidation state: in a salt it's usually smaller, and in an alloy it also counts how the atoms share the space.", "Our own script averages the atoms' charges, and gives any maximum of the density on a bond between two like atoms of a non-metal or metalloid to those atoms.", "The remaining notes are on the crystal's structure and ground state.", "The gap in r²SCAN is typically 20 to 30% too narrow, by our tests."], "structure": {"cell": {"a": 9.63, "b": 6.559, "c": 5.972}, "sites": [["Y", "8d", 0.1747, 0.0015, 0.0176], ["Zr", "4c", 0.0055, 0.25, 0.5611], ["O", "4c", 0.004, 0.25, 0.9421], ["O", "4c", 0.1843, 0.25, 0.3331], ["O", "4c", 0.2926, 0.25, 0.8117], ["O", "8d", 0.0949, 0.5283, 0.6538]], "relaxed_in": "r²SCAN", "starting_structure": "a calculated one from the Alexandria database"}, "values": {"mean_charges_e": {"Y": 2.2, "Zr": 2.64, "O": -1.41}, "charges_of_unlike_sites_e": {"O1": -1.42, "O2": -1.43, "O3": -1.43, "O4": -1.38}, "mean_basin_volumes_Å3": {"Y": 11.8, "Zr": 9.8, "O": 12.2}}, "ground_state": {"method": "r²SCAN", "program": "our DFT code", "energy_above_hull_meV_per_atom": 30, "magnetic_order": "none"}, "run_times": {"this_property": ["Our DFT code, r²SCAN single point with Bader charges (32 atoms, 96 k-points): 11 s on 16 vCPUs (AMD EPYC)."]}}